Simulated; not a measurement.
{"what": "Decomposition of iPr-dad in the gas", "formula": "C8H16N2", "abbreviations": {"iPr-dad": "1,4-diisopropyl-1,4-diazabutadiene, C8H16N2"}, "about": "The first step by which one uncharged molecule falls into two, in the gas, which competes with atomic layer deposition. Routes of several steps, chains of radicals, reactions between molecules and those on surfaces weren't searched, and any of them can be far faster. The molecule is a precursor, a co-reactant or a possible by-product of a cycle that deposits a conductor, and may never have been made. Formulas show which atoms are joined, and no multiple bonds.", "method": {"program": "The DFT code, in Gaussian basis sets, with all electrons and scalar relativity (X2C), but for the values that are marked as in plane waves.", "search": "The learned potential OrbMol-v2 searched each species' shapes, conformers and spins. It also ranked the breaking of every bond outside a ring, and the usual eliminations, in which an atom or group moves through a ring of up to six to another that then leaves. It sought the saddles of up to six with low products. DFT followed the loss of each ligand from a metal, and what the potential found likeliest of the rest. Retro-ene steps, those that break two bonds of a ring, and most within one alkyl group weren't searched.", "structures": "The lowest few forms of each low spin, and the saddles, were relaxed in PBE0-D3(BJ), which also gave the harmonic vibrations. That used x2c-TZVPPall on C and H, and the energies' basis on other atoms.", "energies": "Single points on those structures, each with a search for lower electronic states, in x2c-TZVPPall (quadruple zeta from K on) with added diffuse functions, and with no counterpoise correction. Open shells are unrestricted, and so is a singlet where that lowers it. Each species has the spin that is lowest in ωB97M-V, which is the main method, and a saddle has the molecule's. ωB97M(2) is a double hybrid, which can fail badly for a partly filled d shell.", "CCSD(T)": "On restricted Hartree–Fock orbitals, in x2c-TZVPPall, plus MP2's change on going to x2c-QZVPPall with added diffuse functions. Hf to Hg instead have cc-pwCVTZ-PP and cc-pwCVQZ-PP, with core potentials. The valence is correlated, with any shells just under it. It isn't extrapolated to a complete basis.", "plane_waves": "Four functionals that are used on metals' surfaces are shown for comparison, and enter no rate. They are PAW single points on the same structures and spins, with 10 Å or more between periodic images, and cutoffs centred on 510 or 570 eV. RPBE has no dispersion, and optB88-vdW is close kin to rev-vdW-DF2, so their agreement shows little.", "thermal_terms": "An ideal gas of rigid rotors with unscaled harmonic vibrations, in one conformer. The entropy of modes under about 100 cm⁻¹ is damped by Grimme's formula. All the methods share these terms, and the spin–orbit shift.", "charges_and_bond_orders": "Intrinsic charges come from the DFT code's own form of intrinsic atomic orbitals, and bond orders are Wiberg–Mayer indices in similar orbitals.", "rates": "A channel with a saddle has transition-state theory's rate, with no tunnelling. One without is a rough ceiling, as no path was calculated: the equilibrium constant, times the rate at which its products would rejoin at every collision of hard spheres 5 Å across. That ceiling and kT/h cap every channel. A barrier to rejoining, a change of spin or the need to line up can make the real rate lower by powers of ten. Each is then slowed to 100 Pa of N2 by Lindemann and Hinshelwood's formula, with strong collisions and harmonic states. They're forward rates alone, and an error of 10 kJ/mol changes one 8-fold at 300 °C. The shared entropies' error can be tenfold too, and isn't in the spread."}, "check_against_measurements": "On 36 measured main-group bond enthalpies (nearly all to H, halogens or alkyls, and none of them to Ga or In), ωB97M-V is off by a mean of 10 kJ/mol (3.1%), and passes the marks that were set beforehand. Against 5 measured rates of silanes' and aluminium alkyls' eliminations at high pressure, the rates were off by a mean factor of 18.1 in ωB97M-V, 19.8 in PBE0-D3(BJ) and 86.0 in r²SCAN-D4. As free-energy barriers, in ωB97M-V, 8 differences between them of over 0.2 eV (0.68 on average) were 29% off, and 100% had the right sign. So ωB97M-V missed our pass mark (tenfold, with differences under 50% off and 85% right in sign). No transition metal's rate was checked, nor the slowing at low pressure.", "searched": {"starts_of_the_molecule": 56, "channels_ranked_by_the_learned_potential": 8, "saddles_sought": 1, "saddles_that_it_found": 0}, "doubts": ["A molecule with a ring or a multiple bond often falls apart fastest by a shift of hydrogen, a retro-ene step or its ring's opening, which the total lacks.", "Some of these results are doubtful; see the notes after them."], "channels": [{"reaction": "iPr-dad → CH3CH(CH3)NCHCHNCHCH3 + CH3", "how": "a covalent bond breaks", "products_less_the_molecule": {"enthalpy_at_298_K_kJ_per_mol": {"ωB97M-V": 293.7, "PBE0-D3(BJ)": 274.2, "r²SCAN-D4": 246.6, "ωB97M(2)": 304.6, "CCSD(T)": 298.3}, "agreement": "They agree on its sign, and span 58 kJ/mol, or 20% of ωB97M-V's.", "the_same_in_plane_waves": {"rev-vdW-DF2": 274.1, "r²SCAN+rVV10": 248.7, "optB88-vdW": 267.7, "RPBE": 237.7}, "PBE0-D3(BJ)_entropy_at_298_K_and_1_bar_J_per_mol_K": 181}, "ceiling_on_the_forward_rate_at_300_°C": {"log10_per_s_in_100_Pa_of_N2": {"ωB97M-V": -7.1, "PBE0-D3(BJ)": -5.3, "r²SCAN-D4": -2.8, "ωB97M(2)": -8.1, "CCSD(T)": -7.5}, "in_ωB97M-V": {"at_high_pressure": {"log10_per_s": -7.1, "Arrhenius_energy_kJ_per_mol": 296, "log10_of_the_prefactor_per_s": 19.8}, "log10_of_the_share_of_10_Pa_of_this_reactant_that_this_step_alone_would_split_at_equilibrium": -6.5}}}, {"reaction": "iPr-dad → CH3CH(CH3)NCHCHN + CH3CHCH3", "how": "a covalent bond breaks", "products_less_the_molecule": {"enthalpy_at_298_K_kJ_per_mol": {"ωB97M-V": 320.3, "PBE0-D3(BJ)": 308.2, "r²SCAN-D4": 286.5, "ωB97M(2)": 330.6, "CCSD(T)": 323.4}, "agreement": "They agree on its sign, and span 44 kJ/mol, or 14% of ωB97M-V's.", "the_same_in_plane_waves": {"rev-vdW-DF2": 314.9, "r²SCAN+rVV10": 288.9, "optB88-vdW": 306.5, "RPBE": 267.9}, "PBE0-D3(BJ)_entropy_at_298_K_and_1_bar_J_per_mol_K": 215}, "ceiling_on_the_forward_rate_at_300_°C": {"log10_per_s_in_100_Pa_of_N2": {"ωB97M-V": -7.9, "PBE0-D3(BJ)": -6.8, "r²SCAN-D4": -4.8, "ωB97M(2)": -8.8, "CCSD(T)": -8.2}, "in_ωB97M-V": {"at_high_pressure": {"log10_per_s": -7.9, "Arrhenius_energy_kJ_per_mol": 322, "log10_of_the_prefactor_per_s": 21.4}, "log10_of_the_share_of_10_Pa_of_this_reactant_that_this_step_alone_would_split_at_equilibrium": -6.9}}}, {"reaction": "iPr-dad → CH3CH(CH3)NCHCHNH + CH3CHCH2", "how": "an elimination", "products_less_the_molecule": {"enthalpy_at_298_K_kJ_per_mol": {"ωB97M-V": 92.3, "PBE0-D3(BJ)": 104.2, "r²SCAN-D4": 98.4, "ωB97M(2)": 97.0, "CCSD(T)": 91.8}, "agreement": "They agree on its sign, and span 12 kJ/mol, or 13% of ωB97M-V's.", "the_same_in_plane_waves": {"rev-vdW-DF2": 94.3, "r²SCAN+rVV10": 101.5, "optB88-vdW": 91.1, "RPBE": 62.5}, "PBE0-D3(BJ)_entropy_at_298_K_and_1_bar_J_per_mol_K": 188}, "saddle": "In 24 tries the learned potential found no saddle that joins these, which doesn't show that there is none. It has no rate."}], "these_channels_together": {"conditions": "10 Pa of the vapour in 100 Pa of N2. In ωB97M-V at 300 °C the fastest is iPr-dad → CH3CH(CH3)NCHCHNCHCH3 + CH3, which has only a ceiling. It's for single molecules, with no oligomer counted.", "fastest_of_them_at_300_°C": "the same in every method", "log10_of_the_ceiling_on_the_forward_rate_per_s": {"100 °C": {"ωB97M-V": -21.5, "PBE0-D3(BJ)": -18.8, "r²SCAN-D4": -14.9, "ωB97M(2)": -23.0, "CCSD(T)": -22.2}, "200 °C": {"ωB97M-V": -12.8, "PBE0-D3(BJ)": -10.7, "r²SCAN-D4": -7.6, "ωB97M(2)": -14.0, "CCSD(T)": -13.3}, "300 °C": {"ωB97M-V": -7.1, "PBE0-D3(BJ)": -5.3, "r²SCAN-D4": -2.8, "ωB97M(2)": -8.0, "CCSD(T)": -7.4}, "400 °C": {"ωB97M-V": -3.0, "PBE0-D3(BJ)": -1.6, "r²SCAN-D4": 0.6, "ωB97M(2)": -3.8, "CCSD(T)": -3.3}}, "spread_across_methods_in_powers_of_ten": {"100 °C": 8.1, "200 °C": 6.4, "300 °C": 5.2, "400 °C": 4.4}, "°C_at_which_the_ceiling_on_the_forward_rate_reaches_0.01_per_s": {"ωB97M-V": 430, "PBE0-D3(BJ)": 385, "r²SCAN-D4": 320, "ωB97M(2)": 455, "CCSD(T)": 440}, "°C_at_which_iPr-dad → CH3CH(CH3)NCHCHNCHCH3 + CH3_alone_would_split_1%_of_10_Pa_of_its_reactant_at_equilibrium": {"ωB97M-V": 590, "PBE0-D3(BJ)": 530, "r²SCAN-D4": 450, "ωB97M(2)": 620, "CCSD(T)": 600}}, "species": [{"species": "iPr-dad", "spin_in_ωB97M-V": "singlet", "in_PBE0-D3(BJ)": {"bond_lengths_Å": {"C–H": [1.09, 1.1], "C–C": [1.46, 1.52], "C–N": [1.26, 1.45]}, "dipole_moment_D": 0.0, "highest_filled_level_eV": -7.44, "orbital_gap_eV": 6.04, "zero_point_energy_kJ_per_mol": 607.8, "entropy_at_298_K_J_per_mol_K": 442, "atoms_Å": "C 0.000 0.000 0.000; H -0.329 -0.818 -0.644; H -0.867 0.374 0.546; H 0.720 -0.391 0.721; C 0.634 1.101 -0.836; H 0.945 1.921 -0.168; C 1.852 0.591 -1.589; H 2.309 1.386 -2.179; H 1.564 -0.214 -2.267; H 2.597 0.207 -0.889; N -0.340 1.572 -1.796; C -0.687 2.786 -1.750; H -0.289 3.503 -1.020; C -1.667 3.313 -2.698; H -2.065 2.596 -3.428; N -2.014 4.527 -2.653; C -2.986 4.999 -3.614; H -3.296 4.180 -4.283; C -2.351 6.100 -4.448; H -1.482 5.727 -4.993; H -2.023 6.918 -3.803; H -3.070 6.492 -5.170; C -4.206 5.508 -2.863; H -4.664 4.712 -2.275; H -4.950 5.892 -3.564; H -3.920 6.313 -2.184"}}, {"species": "CH3", "spin_in_ωB97M-V": "doublet", "in_PBE0-D3(BJ)": {"bond_lengths_Å": {"C–H": [1.08]}, "atoms_Å": "C 0.000 0.000 0.000; H 0.208 0.568 0.894; H -0.318 -1.029 0.076; H 0.110 0.460 -0.970"}}, {"species": "CH3CH(CH3)NCHCHNCHCH3", "spin_in_ωB97M-V": "doublet", "in_PBE0-D3(BJ)": {"bond_lengths_Å": {"C–H": [1.09, 1.1], "C–C": [1.42, 1.48, 1.52], "C–N": [1.29, 1.34, 1.44]}, "atoms_Å": "C 0.000 0.000 0.000; H -0.844 -0.052 -0.695; H 0.244 1.043 0.192; H -0.338 -0.468 0.930; C 1.174 -0.714 -0.548; H 1.060 -1.780 -0.786; N 2.306 -0.118 -0.748; C 3.332 -0.822 -1.248; H 3.232 -1.883 -1.489; C 4.581 -0.198 -1.477; H 4.649 0.867 -1.224; N 5.577 -0.857 -1.955; C 6.816 -0.146 -2.158; H 6.713 0.909 -1.855; C 7.175 -0.197 -3.636; H 6.404 0.280 -4.242; H 8.122 0.316 -3.815; H 7.272 -1.234 -3.962; C 7.899 -0.794 -1.308; H 7.645 -0.745 -0.248; H 8.012 -1.845 -1.583; H 8.855 -0.289 -1.459"}}, {"species": "CH3CH(CH3)NCHCHN", "spin_in_ωB97M-V": "doublet", "in_PBE0-D3(BJ)": {"bond_lengths_Å": {"C–H": [1.09, 1.1], "C–C": [1.48, 1.52], "C–N": [1.25, 1.26, 1.45]}, "atoms_Å": "C 0.000 0.000 0.000; H -0.368 0.266 0.992; H -0.304 0.776 -0.705; H -0.469 -0.939 -0.297; C 1.515 -0.127 0.019; H 1.863 -0.408 -0.987; C 2.177 1.181 0.423; H 1.902 1.973 -0.276; H 1.855 1.472 1.424; H 3.264 1.086 0.427; N 1.879 -1.143 0.983; C 2.508 -2.156 0.574; H 2.796 -2.313 -0.472; C 2.895 -3.211 1.532; H 2.599 -3.039 2.575; N 3.516 -4.240 1.208"}}, {"species": "CH3CHCH3", "spin_in_ωB97M-V": "doublet", "in_PBE0-D3(BJ)": {"bond_lengths_Å": {"C–H": [1.08, 1.09, 1.1], "C–C": [1.48]}, "atoms_Å": "C 0.000 0.000 0.000; H 0.983 -0.207 -0.439; H -0.276 -0.847 0.629; H 0.144 0.864 0.668; C -1.012 0.274 -1.046; H -2.031 -0.060 -0.892; C -0.725 1.225 -2.144; H -0.681 2.265 -1.784; H -1.482 1.189 -2.928; H 0.250 1.025 -2.601"}}, {"species": "CH3CHCH2", "spin_in_ωB97M-V": "singlet", "in_PBE0-D3(BJ)": {"bond_lengths_Å": {"C–H": [1.08, 1.09], "C–C": [1.32, 1.49]}, "atoms_Å": "C 0.000 0.000 0.000; H 0.525 0.502 0.806; H -0.525 0.626 -0.711; C 0.003 -1.321 -0.107; H -0.538 -1.779 -0.932; C 0.697 -2.253 0.824; H 1.432 -2.864 0.292; H 1.212 -1.713 1.619; H -0.012 -2.948 1.284"}}, {"species": "CH3CH(CH3)NCHCHNH", "spin_in_ωB97M-V": "singlet", "in_PBE0-D3(BJ)": {"bond_lengths_Å": {"C–H": [1.09, 1.1], "C–C": [1.47, 1.52], "C–N": [1.26, 1.27, 1.45], "N–H": [1.02]}, "atoms_Å": "C 0.000 0.000 0.000; H -0.504 -0.196 -0.948; H 0.530 -0.904 0.302; H 0.735 0.792 -0.153; C -1.010 0.420 1.056; H -1.733 -0.398 1.204; C -1.762 1.673 0.636; H -1.064 2.501 0.496; H -2.491 1.965 1.392; H -2.289 1.499 -0.304; N -0.302 0.698 2.287; C -0.584 0.012 3.310; H -1.338 -0.785 3.320; C 0.109 0.262 4.577; H 0.857 1.060 4.547; N -0.177 -0.429 5.600; H 0.382 -0.145 6.401"}}], "relaxed_again_in_plane_waves": {"method": "From the same search, relaxed in rev-vdW-DF2 with the spin held, and with vibrations by finite differences. Its entropy is harmonic, at 1 bar, with softer modes raised to 50 cm⁻¹.", "species": [{"species": "iPr-dad", "in_rev-vdW-DF2": {"spin": "singlet", "entropy_at_298_K_J_per_mol_K": 458, "wavenumbers_cm⁻¹_(imaginary_as_negative)": "28 63 70 90 179 211 215 219 240 248 272 286 338 424 438 461 501 567 570 819 839 905 907 917 929 933 936 943 973 1099 1100 1114 1128 1142 1152 1184 1261 1292 1306 1307 1329 1342 1342 1355 1362 1362 1429 1429 1437 1437 1442 1442 1460 1460 1642 1646 2837 2838 2905 2906 2945 2945 2948 2948 3018 3018 3020 3020 3021 3021 3023 3023"}}]}, "notes_on_the_results": {"doubts": ["The total lacks iPr-dad → CH3CH(CH3)NCHCHNH + CH3CHCH2, which has no rate but may be faster."]}, "run_times": ["search over shapes, conformers and spins, with the learned potential OrbMol-v2 (26 atoms): 109 s on 16 vCPUs (AMD EPYC).", "rev-vdW-DF2 relaxations and vibrations in plane waves, in the DFT code, in which at least one calculation stopped for want of memory (26 atoms): 166 s on 8 vCPUs (AMD EPYC).", "rev-vdW-DF2 relaxations and vibrations in plane waves, in the DFT code (26 atoms): 1,373 s on 16 vCPUs (AMD EPYC).", "single points in four functionals in plane waves, in the DFT code, in which at least one calculation stopped for want of memory, 4 runs (17 to 22 atoms): 28 to 91 s each on 8 vCPUs (AMD EPYC).", "single points in four functionals in plane waves, in the DFT code, 4 runs (17 to 26 atoms): 112 to 162 s each on 16 vCPUs (AMD EPYC).", "PBE0-D3(BJ) relaxations and vibrations, in the DFT code, 4 runs (16 to 26 atoms): 49 to 125 s each on 8 vCPUs (AMD EPYC).", "single points in four functionals, with PBE0's charges and bond orders, in the DFT code, 4 runs (16 to 26 atoms): 45 to 86 s each on 8 vCPUs (AMD EPYC).", "survey of the ways to fall apart, with the learned potential OrbMol-v2 (26 atoms): 42 s on 16 vCPUs (AMD EPYC).", "CCSD(T) in a triple-zeta basis, and MP2 in a quadruple-zeta one, in the DFT code (26 atoms): 563 s on 32 vCPUs (AMD EPYC).", "search over shapes, conformers and spins, with the learned potential OrbMol-v2, 6 runs (4 to 22 atoms): 16 to 104 s each on 4 vCPUs (AMD EPYC, Intel Xeon).", "PBE0-D3(BJ) relaxations and vibrations, in the DFT code, 3 runs (4 to 10 atoms): 8 to 48 s each on 4 vCPUs (AMD EPYC).", "single points in four functionals, with PBE0's charges and bond orders, in the DFT code, 3 runs (4 to 10 atoms): 8 to 55 s each on 4 vCPUs (AMD EPYC).", "CCSD(T) in a triple-zeta basis, and MP2 in a quadruple-zeta one, in the DFT code (4 atoms): 4 s on 4 vCPUs (AMD EPYC).", "single points in four functionals in plane waves, in the DFT code, 4 runs (4 to 16 atoms): 67 to 175 s each on 8 vCPUs (AMD EPYC).", "CCSD(T) in a triple-zeta basis, and MP2 in a quadruple-zeta one, in the DFT code (22 atoms): 44 s on one H200.", "CCSD(T) in a triple-zeta basis, and MP2 in a quadruple-zeta one, in the DFT code, 2 runs (16 to 17 atoms): 117 to 632 s each on 16 vCPUs (AMD EPYC).", "CCSD(T) in a triple-zeta basis, and MP2 in a quadruple-zeta one, in the DFT code, 2 runs (9 to 10 atoms): 7 to 39 s each on 8 vCPUs (AMD EPYC).", "search for a saddle point, with the learned potential OrbMol-v2 (26 atoms): 348 s on 16 vCPUs (AMD EPYC)."]}